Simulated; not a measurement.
{"stack_from_the_bottom_up": "Ir(111) | 2 atomic planes of Ti(0001) | Ir(111)", "subject": "The electrical resistance and the adhesion of a thin crystalline layer between two conductors, as at the floor of a via in a chip's wiring.", "series": ["Conductors on both sides of 2 atomic planes of Ti(0001) (what changes is the conductor, and with it the match of the lattices)", "Films of Ti(0001) between two crystals of Ir(111) (what changes is the film's thickness)"], "method": {"structure": "Plane-wave PAW r²SCAN in our DFT code, at 0 K, with a smooth cutoff centred on 570 eV and no spin–orbit coupling. The slab has 184 atoms and 101 Å², with vacuum beyond it and a dipole correction. Its crystals share one plane lattice, at which each bulk was relaxed along the normal. Each lead's outer planes keep that bulk's spacing, and the upper ones move as one block. The rest was relaxed with 8 k-points in the plane and 0.2 eV of Gaussian smearing, with spin. The candidate forms were ranked without spin, and only the lowest few were tried with it.", "search": "The learned potentials PET-MAD-XS and PET-MAD proposed forms, in 855 relaxations and short anneals. Those varied each crystal's translation and twin, and the number of each lead's atoms at its face (by whole formula units), which come from or go to its bulk. The first, independent searches ended 0.00 and 0.03 J/m² over PET-MAD's lowest, and others went on from their forms, so a lower one may well exist. r²SCAN relaxed 6 forms, and the lowest that kept both leads' crystals whole is given, whose start PET-MAD had put 0.02 J/m² over its own. The faces, their terminations and orientation, and the repeat were chosen, and not searched. The interfaces were kept sharp, so mixing and reaction weren't tried.", "resistance": "Landauer transmission at zero bias between two semi-infinite perfect crystals, from plane-wave PAW DFT in our DFT code, in r²SCAN, PBEsol and LDA, all on one structure. The junction's potential comes from a slab of 344 atoms, with about 15 Å or more of each crystal, k-points that span 38 Å or more, a Gaussian smearing of 0.1 eV and no search for lower electronic states. Each crystal's potential comes from a bulk run of its own. The plane waves fade out smoothly around 570 eV in r²SCAN, 330 eV in PBEsol and 570 eV in LDA. The conductance per area, G, is averaged over the electrons' energies at 300 K, with the atoms at rest, and is summed over 52 inequivalent k-points in r²SCAN, on a fixed mesh of 10×10. With G₁ and G₂ the perfect crystals' ballistic conductances, the specific resistance is 1/G − (1/G₁ + 1/G₂)/2, a formula that takes the arriving electrons' directions to be randomised. G is both spins' sum, as if they mixed freely in the crystals. 1 fΩ m² is 10⁻¹⁵ Ω m².", "adhesion": "The work of adhesion parts two materials. A bare lead is left with a perfect, pure face, for which any atoms come from or go to its bulk, and a film stays on its other side. Each half keeps the stack's plane lattice, and was shaken and relaxed by r²SCAN, with no search for reconstructions. The energies are single points with 16 k-points and 0.15 eV of smearing, extrapolated to none, each with a search for lower electronic states, which tries other magnetic orders in r²SCAN only. PBEsol and RPBE use r²SCAN's structures, scaled evenly to their own mean volume of the two leads."}, "checks_and_errors": {"resistance": "This method missed its lab check. On sharp joins of 27 pairs of elemental metals, the main method differed from the resistances measured in cold, mostly sputtered multilayers by a factor of 1.8 on average, with 16 too high, and several off by over threefold. A magnet counted by a quarter of the sum of its two spins' resistances. Without the 4 pairs that mix most in those samples the mean factor was 1.6. Where two pairs' measurements differ by over 75%, it ordered them rightly 83% of the time. Through a layer of h-BN it was many orders of magnitude under the one measurement, whose transferred sheet may not have been in clean contact. We found no usable measurement for a conducting liner, a residue or a compound's join. As a second code, SIESTA with TBtrans repeated 88 of our smaller junctions in PBEsol, on the same structures and by the same formula. Of those, 53 had a liner or residue, and 81 were drawn at random. It gave no result on 2 more. It hadn't finished 2 more. Our DFT code's whole resistance differed from SIESTA's by a median 1.9%, and by at most 17%.", "adhesion": "Works of adhesion missed our lab check, on 12 similar pairs, nearly all with Cu. Clean cells at 0 K differed from the measurements, most of which were made hot, by 99% of their size on average (10 too high).", "our_tests_of_these_stacks": "In 12 stacks, longer leads with refined k-points moved the resistance by under 4%, but by 9% through graphene. In eight, denser k-points moved the work by under 1%. Relaxing 4 Å more of each lead moved the work by up to 3%, and the resistance by up to 4% in six joins and by 5, 9 and 21% through three crystalline films. In 11 such stacks drawn at random, a search of twice the effort from another seed found a form over 0.01 J/m² lower once, by 0.08 J/m². The match matters more: Mo(001) | TiN(001) | Mo(001) had about three times the resistance and twice the adhesion with Mo[100] along TiN[110], atom for atom, as with their cube axes aligned, at 8:9 cells.", "limits": "The film has no vacancies or grain boundaries, and its atoms are at rest, so it lacks a real film's own resistivity, and its resistance needn't rise with its thickness. A real liner is often amorphous, off its formula or oxidised. A small repeat has no widely spaced misfit dislocations, and fixes the crystals' orientation and strain."}, "layers_in_r²SCAN": {"lower Ir": {"crystal": "fcc", "surface_cells": 16, "principal_strains_in_the_plane_percent": [-0.9, -0.9], "strain_along_the_normal_percent": 0.5}, "Ti": {"crystal": "hcp", "surface_cells": 13, "principal_strains_in_the_plane_percent": [1.8, 1.8], "height_from_its_lowest_atom_to_its_highest_A": 4.5, "mean_and_largest_distance_of_an_atom_from_its_crystal's_site_A": [0.42, 1.94], "least_angle_between_its_closest_rows_and_those_of_the_crystal_below_deg": 14}, "upper Ir": {"crystal": "fcc", "surface_cells": 16, "principal_strains_in_the_plane_percent": [-0.9, -0.9], "strain_along_the_normal_percent": 0.5, "least_angle_between_its_closest_rows_and_those_of_the_crystal_below_deg": 14, "orientation": "the lower lead's"}, "atoms_added_to_the_lower_and_the_upper_lead's_perfect_face": [0, -2]}, "resistance": {"by_method": {"r²SCAN": {"specific_resistance_fOhm_m2": 1.87, "conductance_per_fOhm_m2": 0.4173, "perfect_crystal's_ballistic_conductance_per_fOhm_m2": 1.9, "percent_of_channels_reflected": 78.0, "specific_resistance_by_spin_fOhm_m2": {"up": 3.77, "down": 3.71}, "change_in_the_resistance_on_every_other_k_point_percent": 0.5}, "PBEsol": {"specific_resistance_fOhm_m2": 1.64, "conductance_per_fOhm_m2": 0.4633, "perfect_crystal's_ballistic_conductance_per_fOhm_m2": 1.92, "percent_of_channels_reflected": 75.9, "specific_resistance_by_spin_fOhm_m2": {"up": 3.27, "down": 3.27}, "change_in_the_resistance_on_every_other_k_point_percent": 0.4}, "LDA": {"specific_resistance_fOhm_m2": 1.61, "conductance_per_fOhm_m2": 0.4706, "perfect_crystal's_ballistic_conductance_per_fOhm_m2": 1.93, "percent_of_channels_reflected": 75.6, "specific_resistance_by_spin_fOhm_m2": {"up": 3.21, "down": 3.21}, "change_in_the_resistance_on_every_other_k_point_percent": 0.4}}, "range_across_methods_as_percent_of_their_mean": 15.5, "what_it_adds_to_a_via_of_10_by_10_nm_in_r²SCAN_ohm": 18.7, "spin": "r²SCAN's resistance is with spin, and with moments of up to 0.6 μB at or near the film. Without spin the same structure has 1.77 fΩ m² (5% less). PBEsol and LDA lost those moments, which may be an artefact of r²SCAN, so the value without spin is the one to compare across methods.", "r²SCAN_without_spin": {"specific_resistance_fOhm_m2": 1.77, "conductance_per_fOhm_m2": 0.4352, "perfect_crystal's_ballistic_conductance_per_fOhm_m2": 1.9, "percent_of_channels_reflected": 77.1, "change_in_the_resistance_on_every_other_k_point_percent": 0.6}}, "adhesion": {"lower Ir | Ti": {"work_of_adhesion_J_m2": {"r²SCAN": 5.45, "PBEsol": 5.58, "RPBE": 4.7}, "work_functions_of_the_parted_faces_in_r²SCAN_eV": {"lower half": 5.58, "upper half": 3.61}}, "Ti | upper Ir": {"work_of_adhesion_J_m2": {"r²SCAN": 5.6, "PBEsol": 5.69, "RPBE": 4.79}, "work_functions_of_the_parted_faces_in_r²SCAN_eV": {"lower half": 4.12, "upper half": 5.58}}}, "with_copper_for_comparison": {"Cu(111) | 2 atomic planes of Ti(0001) | Cu(111)": {"specific_resistance_fOhm_m2": {"r²SCAN": 3.03, "PBEsol": 2.28, "LAK": 3.81}, "work_of_adhesion_J_m2": {"r²SCAN": 3.3, "PBEsol": 3.6, "RPBE": 2.69}}}, "bonds_and_charges_in_r²SCAN": {"lower Ir | Ti": {"spacing_of_the_two_first_layers_A": 2.15, "their_ranges_of_heights_A": [0.35, 0.31], "pairs_of_the_two_materials": {"Ir-Ti": {"shortest_A": 2.38, "within_3.43_A": {"per_nm2": 44.7, "mean_A": 2.78}}}, "atoms_at_the_interface": {"lower Ir": {"Ir": {"atoms": 16, "mean_hirshfeld_moment_muB": 0.0}}, "Ti": {"Ti": {"atoms": 13, "mean_hirshfeld_moment_muB": -0.05}}}}, "Ti | upper Ir": {"spacing_of_the_two_first_layers_A": 1.83, "their_ranges_of_heights_A": [2.12, 0.15], "pairs_of_the_two_materials": {"Ti-Ir": {"shortest_A": 2.36, "within_3.43_A": {"per_nm2": 51.7, "mean_A": 2.73}}}, "atoms_at_the_interface": {"Ti": {"Ti": {"atoms": 13, "mean_hirshfeld_moment_muB": 0.05}}, "upper Ir": {"Ir": {"atoms": 14, "mean_hirshfeld_moment_muB": 0.0}}}}, "the leads' deeper relaxed planes": {"lower Ir": {"Ir": {"atoms": 32, "mean_hirshfeld_moment_muB": 0.0}}, "upper Ir": {"Ir": {"atoms": 32, "mean_hirshfeld_moment_muB": 0.0}}}}, "notes": ["The Ti is partly rebuilt, with its atoms 0.4 Å from its crystal's sites on average, and up to 1.9 Å.", "In PBEsol and LDA: some or all of the moments that the run started with faded.", "The largest moment between the leads is 0.6 μB in r²SCAN, 0.0 μB in PBEsol and 0.0 μB in LDA.", "In DFT's relaxation some atoms moved beyond the bounds that the search had kept, so a layer is partly rebuilt or mixed.", "r²SCAN found moments of up to 0.6 μB in the stack, 1.9 μB in the upper half of cut 1 and 1.3 μB in the lower half of cut 2, counting the slab's far faces.", "PBEsol found moments of up to 1.2 μB in the upper half of cut 1 and 0.8 μB in the lower half of cut 2, counting the slab's far faces.", "RPBE found moments of up to 1.5 μB in the upper half of cut 1 and 1.0 μB in the lower half of cut 2, counting the slab's far faces."], "structure": {"about": "The relaxed slab. Its first 32 atoms and its next 32 are perfect crystal, which the lower and the upper lead continue.", "cell_A": [[10.7785, 0.0, 0.0], [-5.3892, 9.3344, 0.0], [0.0, 0.0, 38.0]], "atoms_A": [["Ir", 5.389, 3.111, 8.73], ["Ir", 4.042, 5.445, 8.73], ["Ir", 2.695, 7.779, 8.73], ["Ir", 6.737, 0.778, 8.73], ["Ir", 8.084, 3.111, 8.73], ["Ir", 6.737, 5.445, 8.73], ["Ir", 5.389, 7.779, 8.73], ["Ir", 9.431, 0.778, 8.73], ["Ir", 0.0, 3.111, 8.73], ["Ir", -1.347, 5.445, 8.73], ["Ir", -2.695, 7.779, 8.73], ["Ir", 1.347, 0.778, 8.73], ["Ir", 2.695, 3.111, 8.73], ["Ir", 1.347, 5.445, 8.73], ["Ir", 0.0, 7.779, 8.73], ["Ir", 4.042, 0.778, 8.73], ["Ir", 4.042, 3.889, 6.5], ["Ir", 2.695, 6.223, 6.5], ["Ir", 1.347, 8.557, 6.5], ["Ir", 5.389, 1.556, 6.5], ["Ir", 6.737, 3.889, 6.5], ["Ir", 5.389, 6.223, 6.5], ["Ir", 4.042, 8.557, 6.5], ["Ir", 8.084, 1.556, 6.5], ["Ir", -1.347, 3.889, 6.5], ["Ir", -2.695, 6.223, 6.5], ["Ir", -4.042, 8.557, 6.5], ["Ir", 0.0, 1.556, 6.5], ["Ir", 1.347, 3.889, 6.5], ["Ir", 0.0, 6.223, 6.5], ["Ir", -1.347, 8.557, 6.5], ["Ir", 2.695, 1.556, 6.5], ["Ir", 1.223, 5.01, 28.756], ["Ir", -0.124, 7.343, 28.756], ["Ir", 3.918, 0.342, 28.756], ["Ir", 2.57, 2.676, 28.756], ["Ir", 3.918, 5.01, 28.756], ["Ir", 2.57, 7.343, 28.756], ["Ir", 6.612, 0.342, 28.756], ["Ir", 5.265, 2.676, 28.756], ["Ir", 6.612, 5.01, 28.756], ["Ir", 5.265, 7.343, 28.756], ["Ir", 9.307, 0.342, 28.756], ["Ir", 7.96, 2.676, 28.756], ["Ir", -1.472, 5.01, 28.756], ["Ir", -2.819, 7.343, 28.756], ["Ir", 1.223, 0.342, 28.756], ["Ir", -0.124, 2.676, 28.756], ["Ir", 2.57, 4.232, 30.987], ["Ir", 1.223, 6.565, 30.987], ["Ir", -0.124, 8.899, 30.987], ["Ir", 3.918, 1.898, 30.987], ["Ir", 5.265, 4.232, 30.987], ["Ir", 3.918, 6.565, 30.987], ["Ir", 2.57, 8.899, 30.987], ["Ir", 6.612, 1.898, 30.987], ["Ir", 7.96, 4.232, 30.987], ["Ir", 6.612, 6.565, 30.987], ["Ir", 5.265, 8.899, 30.987], ["Ir", 9.307, 1.898, 30.987], ["Ir", -0.124, 4.232, 30.987], ["Ir", -1.472, 6.565, 30.987], ["Ir", -2.819, 8.899, 30.987], ["Ir", 1.223, 1.898, 30.987], ["Ir", 8.101, 1.551, 13.166], ["Ir", 6.74, 3.857, 13.152], ["Ir", 5.386, 6.187, 13.166], ["Ir", 4.038, 8.541, 13.176], ["Ir", 0.004, 1.578, 13.149], ["Ir", -1.333, 3.91, 13.136], ["Ir", -2.716, 6.229, 13.13], ["Ir", -4.071, 8.564, 13.16], ["Ir", 2.688, 1.564, 13.156], ["Ir", 1.365, 3.898, 13.15], ["Ir", 0.015, 6.253, 13.14], ["Ir", -1.383, 8.563, 13.168], ["Ir", 5.373, 1.55, 13.166], ["Ir", 4.046, 3.876, 13.176], ["Ir", 2.702, 6.218, 13.184], ["Ir", 1.341, 8.57, 13.187], ["Ir", 6.736, 2.321, 10.936], ["Ir", 5.391, 4.657, 10.939], ["Ir", 4.041, 6.998, 10.938], ["Ir", 8.08, -0.004, 10.939], ["Ir", -1.349, 2.339, 10.925], ["Ir", -2.696, 4.666, 10.931], ["Ir", -4.054, 7.003, 10.934], ["Ir", 10.766, 0.002, 10.939], ["Ir", 1.347, 2.34, 10.931], ["Ir", 0.008, 4.679, 10.931], ["Ir", -1.352, 7.006, 10.93], ["Ir", 2.684, 0.002, 10.938], ["Ir", 4.043, 2.331, 10.935], ["Ir", 2.701, 4.672, 10.941], ["Ir", 1.353, 7.008, 10.938], ["Ir", 5.387, -0.006, 10.946], ["Ti", 4.297, 3.795, 17.622], ["Ti", 1.435, 4.181, 17.582], ["Ti", -1.397, 4.865, 17.593], ["Ti", 6.494, 6.111, 17.661], ["Ti", 3.821, 6.723, 17.788], ["Ti", 0.971, 7.035, 17.63], ["Ti", -1.795, 7.908, 17.652], ["Ti", -4.804, 8.84, 17.475], ["Ti", 8.129, 0.195, 17.573], ["Ti", 5.357, 0.905, 17.596], ["Ti", 2.534, 1.47, 17.608], ["Ti", -0.577, 2.077, 17.592], ["Ti", 7.122, 3.155, 17.631], ["Ti", 5.821, 4.272, 19.959], ["Ti", 2.933, 4.73, 19.922], ["Ti", -1.684, 3.26, 19.898], ["Ti", 0.197, 5.536, 19.887], ["Ti", 5.38, 7.319, 21.977], ["Ti", 2.462, 7.362, 21.916], ["Ti", -0.17, 8.544, 19.965], ["Ti", -3.098, 8.987, 19.893], ["Ti", 10.073, 0.256, 19.875], ["Ti", 6.985, 1.436, 19.95], ["Ti", 4.068, 1.969, 19.858], ["Ti", 1.154, 2.449, 19.859], ["Ti", -2.583, 6.128, 19.921], ["Ir", 2.707, 3.126, 15.476], ["Ir", 0.011, 3.198, 15.45], ["Ir", -1.356, 5.512, 15.299], ["Ir", 5.33, 7.712, 15.433], ["Ir", 2.686, 7.773, 15.646], ["Ir", -0.028, 7.815, 15.529], ["Ir", -2.777, 7.761, 15.431], ["Ir", 9.426, 0.747, 15.454], ["Ir", 6.766, 0.774, 15.428], ["Ir", 3.984, 0.748, 15.46], ["Ir", 1.295, 0.827, 15.435], ["Ir", 8.162, 3.1, 15.44], ["Ir", 5.416, 3.054, 15.482], ["Ir", 1.337, 5.514, 15.421], ["Ir", 6.601, 1.887, 24.351], ["Ir", 2.56, 8.869, 24.308], ["Ir", 3.923, 6.587, 24.223], ["Ir", 5.284, 4.237, 24.344], ["Ir", 3.924, 1.9, 24.297], ["Ir", -0.139, 8.888, 24.336], ["Ir", 1.25, 6.55, 24.295], ["Ir", 2.607, 4.23, 24.325], ["Ir", 1.231, 1.903, 24.31], ["Ir", -2.828, 8.922, 24.32], ["Ir", -1.477, 6.564, 24.344], ["Ir", -0.106, 4.219, 24.322], ["Ir", 9.301, 1.891, 24.331], ["Ir", 5.244, 8.886, 24.254], ["Ir", 6.604, 6.594, 24.309], ["Ir", 7.969, 4.224, 24.351], ["Ir", 7.962, 1.118, 26.564], ["Ir", 3.921, 8.117, 26.528], ["Ir", 5.276, 5.791, 26.551], ["Ir", 6.623, 3.455, 26.563], ["Ir", 5.264, 1.113, 26.552], ["Ir", 1.224, 8.109, 26.543], ["Ir", 2.569, 5.787, 26.549], ["Ir", 3.926, 3.458, 26.551], ["Ir", 2.565, 1.124, 26.545], ["Ir", -1.479, 8.117, 26.543], ["Ir", -0.128, 5.783, 26.561], ["Ir", 1.227, 3.46, 26.547], ["Ir", -0.125, 1.13, 26.555], ["Ir", -4.177, 8.126, 26.539], ["Ir", -2.813, 5.784, 26.572], ["Ir", -1.464, 3.456, 26.563], ["Ir", 1.166, 0.383, 21.983], ["Ir", 3.896, 0.338, 21.986], ["Ir", -0.102, 7.281, 22.068], ["Ir", 3.99, 5.032, 22.101], ["Ir", 6.685, 5.04, 22.104], ["Ir", -1.463, 5.009, 22.052], ["Ir", 1.278, 4.997, 22.064], ["Ir", 5.308, 2.682, 21.983], ["Ir", 7.964, 2.669, 22.066], ["Ir", -0.162, 2.69, 22.03], ["Ir", 2.61, 2.707, 21.963], ["Ir", 6.57, 0.294, 22.116], ["Ir", 9.233, 0.321, 22.082], ["Ir", -2.851, 7.383, 22.064], ["Ir", 4.059, 5.44, 15.599], ["Ir", 6.771, 5.383, 15.412]]}, "run_times": ["r²SCAN relaxation of a bulk crystal, in our DFT code, 2 runs (1 to 2 atoms): 6 to 11 s each on 8 vCPUs (AMD EPYC).", "r²SCAN relaxation of the bulk crystals on their common plane lattice, in our DFT code (1 atoms): 41 s on 8 vCPUs (AMD EPYC).", "search for the stack's forms with the learned potentials PET-MAD-XS and PET-MAD, 4 runs (181 to 186 atoms): 939 to 2,679 s each on 16 vCPUs (AMD EPYC, Intel Xeon).", "r²SCAN relaxation of the stack, in our DFT code, 6 runs (181 to 186 atoms): 836 to 5,453 s each on 32 vCPUs (AMD EPYC, AMD EPYC 9755, Intel Xeon).", "r²SCAN single point of a strained bulk crystal, in our DFT code (1 atoms): 39 s on 8 vCPUs (AMD EPYC).", "r²SCAN single point, in our DFT code, in which at least one calculation stopped for want of memory: 1,414 s on 32 vCPUs (Intel Xeon).", "r²SCAN single point, in our DFT code, 9 runs (80 to 184 atoms): 168 to 481 s each on one H100.", "r²SCAN relaxation of the stack, in our DFT code (184 atoms): 97 s on one H100.", "r²SCAN relaxation of one of the parted halves, in our DFT code, 4 runs (80 to 106 atoms): 240 to 2,658 s each on 16 vCPUs (AMD EPYC, Intel Xeon).", "r²SCAN single point, in our DFT code, in which at least one calculation stopped for want of memory, 4 runs: 928 to 3,234 s each on 16 vCPUs (AMD EPYC, Intel Xeon).", "PBEsol relaxation of a bulk crystal, in our DFT code (1 atoms): 5 s on 8 vCPUs (AMD EPYC).", "PBEsol single point, in our DFT code, 2 runs (80 atoms): 1,002 to 3,072 s each on 16 vCPUs (AMD EPYC, Intel Xeon).", "RPBE relaxation of a bulk crystal, in our DFT code (1 atoms): 5 s on 8 vCPUs (AMD EPYC).", "RPBE single point, in our DFT code, 2 runs (80 atoms): 1,594 to 3,892 s each on 16 vCPUs (AMD EPYC, Intel Xeon).", "r²SCAN relaxation of one of the parted halves, in our DFT code, 3 runs (104 to 106 atoms): 35 to 167 s each on one H100.", "PBEsol single point, in our DFT code, 3 runs (104 to 184 atoms): 46 to 65 s each on one H100.", "RPBE single point, in our DFT code, 3 runs (104 to 184 atoms): 47 to 90 s each on one H100.", "PBEsol single point of a strained bulk crystal, in our DFT code (1 atoms): 21 s on 16 vCPUs (AMD EPYC).", "RPBE single point of a strained bulk crystal, in our DFT code (1 atoms): 25 s on 16 vCPUs (AMD EPYC).", "r²SCAN transmission in our DFT code, 2 runs (344 atoms): 266 to 852 s each on one H100.", "PBEsol transmission in our DFT code (344 atoms): 357 s on one H100.", "transmission in our DFT code, with no result as it ran out of memory: 105 s on one H100.", "LDA transmission in our DFT code, in which at least one calculation stopped for want of memory: 10 s on 32 vCPUs (AMD EPYC).", "LDA transmission in our DFT code (344 atoms): 564 s on one H100."]}